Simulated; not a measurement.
{"formula": "MoSeS", "space_group": "P6_3mc", "property": "second-order optical susceptibility", "method": {"name": "r²SCAN perturbation theory to third order, for the electrons at low frequency with the ions held, on the structure from r²SCAN+rVV10", "program": "The DFT code, with our own scripts for the figures over directions", "known_error": "In our tests on CdTe, ZnGeP₂, GaAs and ZnO, whose gaps in r²SCAN are under 1.5 eV, the largest entries were 1.2, 1.2, 1.35 and 3.2 times those measured with infrared light (ZnO's by Zu et al., arXiv:2304.14532), and a smaller entry was far rougher."}, "notes": ["The response has local fields but no excitons, and keeps r²SCAN's own gap, which is about 1.1 eV on its k-mesh, though a mesh can miss the band edges.", "d is half of χ⁽²⁾, in Voigt's notation with x along a and z along c. Symmetry, and Kleinman's at low frequency, gives the entries that aren't listed, and all change sign in the inverted crystal.", "A powder's d is Kurtz and Perry's root mean square over orientations, which ignores phase matching. The largest d is a size, without its sign."], "caution": "The crystal's structure or ground state is in some doubt; see the notes after the results.", "structure": {"cell": {"a": 3.238, "c": 12.733}, "sites": [["Mo", "2b", "1/3", "2/3", 0], ["Se", "2b", "1/3", "2/3", 0.367], ["S", "2b", "1/3", "2/3", 0.6195]], "relaxed_in": "r²SCAN+rVV10", "starting_structure": "a calculated one from the Open Quantum Materials Database"}, "values": {"powder_d_pm_per_V": 21.5, "largest_d_with_pump_and_harmonic_polarised_alike_pm_per_V": 47.6, "light_polarised_for_that_d": "along c", "d_pm_per_V": {"d33": -47.6, "d31": -3.33}, "refractive_indices_for_light_polarised": {"across c": 3.93, "along c": 2.522}, "miller_ratio_pm_per_V": 0.014}, "ground_state": {"method": "r²SCAN+rVV10", "program": "dft", "energy_above_hull_meV_per_atom": 6, "magnetic_order": "none"}, "notes_on_the_results": {"notes": ["Miller's ratio is the powder's d over the cube of the mean linear susceptibility. The run bounds its own numerical error at 0.01 pm/V in an entry of d.", "The remaining notes are on the crystal's structure and ground state.", "At its size, the gap in r²SCAN+rVV10 is typically 20 to 40% too narrow, by our tests, and can be under half the real one."]}, "run_times": {"this_property": ["r²SCAN DFPT Raman tensors and χ⁽²⁾ with their ground state (6 atoms, 98 k-points, 243-point k-mesh for the density and further k-points of its own for the field's response): 70 s on 16 vCPUs (AMD EPYC)."]}}